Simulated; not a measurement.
{"formula": "Cs2TcI4Br2", "space_group": "C2/m", "property": "effective masses", "method": {"name": "r²SCAN+rVV10 without spin–orbit coupling or phonons, as the bare bands' conductivity masses, averaged over each edge's carriers at 300 K", "program": "The DFT code and BoltzTraP2 26.3.1"}, "notes": ["A carrier's mass is the harmonic mean over directions.", "The distance to the next band is the least at one k-point, among the states within 0.1 eV of the edge.", "The masses are averaged over magnetic domains.", "Spin–orbit coupling on its heavy atoms can change the masses markedly.", "The moments are held in their order, which a real crystal may have lost at 300 K. Another order, even of nearly the same energy, can halve or double a heavy mass.", "The remaining notes are on the crystal's structure and ground state.", "Without a U, the gap in r²SCAN+rVV10 of a compound with moments on an open d shell can be several times too narrow.", "r²SCAN+rVV10 can choose the wrong magnetic order, or give one to a crystal that really has none."], "caution": "Some of these results are doubtful; see the notes after them.", "values": {"electron_mass_mₑ": 5.0, "electron_masses_by_direction_mₑ": {"along b": 3.6, "at 28° from [101]": 4.0, "at 10° from [10−1]": 12}, "electron_density_of_states_mass_mₑ": 5.0, "effective_density_of_conduction_states_at_300_K_per_cm3": 2.8e+20, "distance_to_the_next_conduction_band_of_its_spin_eV": 0.01, "hole_mass_mₑ": 1.1, "hole_masses_by_direction_mₑ": {"along b": 0.57, "at 26° from [101]": 0.95, "at 12° from [10−1]": 42}, "hole_density_of_states_mass_mₑ": 2.2, "effective_density_of_valence_states_at_300_K_per_cm3": 8.3e+19, "distance_to_the_next_valence_band_of_its_spin_eV": 0.15}, "structure": {"cell": {"a": 13.645, "b": 7.841, "c": 6.792, "beta": 105.46}, "sites": [["Cs", "4i", 0.356, 0, 0.2193], ["Tc", "2a", 0, 0, 0], ["I", "8j", 0.111, 0.2457, 0.2531], ["Br", "4i", 0.1275, 0, 0.7926]], "relaxed_in": "r²SCAN+rVV10", "starting_structure": "a calculated one from the Alexandria database"}, "ground_state": {"method": "r²SCAN+rVV10", "program": "dft", "energy_above_hull_meV_per_atom": 39, "magnetic_order": "antiferromagnetic"}, "notes_on_the_results": {"notes": ["The magnetic cell is twice as large as the crystal's primitive cell. That folds the bands, so the next band can be the same one, brought from another wavevector."], "on_the_method": {"known_error": "We have no test on magnets or on bands as narrow as its electrons', whose masses depend strongly on the functional, and whose real carriers often hop as small polarons."}}, "run_times": {"this_property": ["r²SCAN+rVV10 single point with band energies, 6 runs (18 atoms, 72 k-points, spin-polarised): from 47 s (bands at 7 k-points) to 4.4 min (bands at 264 k-points) on 16 vCPUs (Intel Xeon), summing to 17 min.", "BoltzTraP2, band interpolation and Boltzmann transport (18 atoms, 16 bands, 567 irreducible k-points): 24 s on 4 vCPUs (Intel Xeon).", "Together these used 4.5 vCPU-hours."]}}